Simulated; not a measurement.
{"formula": "Cr2AlB2", "space_group": "Cmmm", "property": "dilute substitutional solute", "of": {"solute": "Cu"}, "method": {"name": "r²SCAN supercell, relaxed in a fixed cell and corrected for its strain", "program": "dft", "known_error": "In pure non-magnetic metals, plain r²SCAN missed 22 measured heats of solution by 0.13 eV on average and up to 0.5, 32 changes of volume by 0.6 Å³ and up to 3.8, with transition metals' the worst, and 18 bindings with a vacancy by 0.07 eV and up to 0.2, and all three heats at saturation were 0.3 to 0.7 eV too high; no compound was checked; no magnet was checked in this functional."}, "notes": ["One atom of Cu took the place of one of Cr or Al or B in an antiferromagnetic supercell of 90 atoms that repeats every 9.3 Å, and the atoms were relaxed in the fixed cell. Each of three unlike sites was calculated.", "The remaining notes are on the crystal's structure and ground state.", "r²SCAN can give a metal moments that are too large, or that the real one lacks, and can choose the wrong order."], "values": {"heat_of_solution_from_its_element_eV": null, "heat_of_solution_at_saturation_eV": null, "change_of_volume_Å3_per_solute_atom": null}, "structure": {"cell": {"a": 2.917, "b": 10.998, "c": 2.928}, "sites": [["Cr", "4i", 0, 0.1478, 0], ["Al", "2c", 0.5, 0, 0.5], ["B", "4j", 0, 0.2945, 0.5]], "relaxed_in": "r²SCAN", "starting_structure": "a calculated one from the Materials Project"}, "ground_state": {"method": "r²SCAN", "program": "dft", "energy_above_hull_meV_per_atom": 0, "magnetic_order": "antiferromagnetic"}, "notes_on_the_results": {"notes": ["With the Cu on Cr, a check fails. The crystal itself has a lower form, into which the defect lets it relax. With the atom put back, the supercell of 90 atoms relaxes to 4 meV per atom under the crystal, or 0.38 eV in all. There Al has moved furthest, by 0.03 Å, and to within 0.1 Å the space group is Cmmm. In a metal, so small a gain may come from the sampling of k-points. It changes the moments of atoms over 5.1 Å away by up to 0.6 μB, so the supercell has left the crystal's magnetic state. With the Cu on Al, a check fails. The crystal itself has a lower form, into which the defect lets it relax. With the atom put back, the supercell of 90 atoms relaxes to 6 meV per atom under the crystal, or 0.51 eV in all. There Al has moved furthest, by 0.03 Å, and to within 0.1 Å the space group is Cmmm. In a metal, so small a gain may come from the sampling of k-points. It seems to shift the Fermi level of so small a supercell, which can make its energy far too high. It changes the moments of atoms over 5.1 Å away by up to 0.8 μB, so the supercell has left the crystal's magnetic state. So the numbers below are only as calculated, and none counts as a value.", "Its heat of solution on Cr is 0.85 eV, counted from fcc Cu (space group Fm-3m). That is for the growth of the host that favours the solute most, with a chemical potential, counted from the element at 0 K, of −0.85 eV for Cr, in equilibrium with elemental Al and solid CrB₄ from the Materials Project. The heat would be 0.92 eV on Al and 3.42 eV on B, in the growth that favours each. So those differences needn't be site preferences. The Cu prefers the site of Cr to that of Al by 0.25 eV where the host is grown poorest in Cr, the site of Al to that of Cr by 0.05 eV where it is poorest in Al, and the site of Al to that of Cr by 0.50 eV where it is poorest in B. At saturation the heat on Al is 1.21 eV, with chemical potentials, counted from the elements at 0 K, of −0.30 eV for Cu and −0.18 eV for Al, in equilibrium with solid Cr₄AlB₄ from our own calculations and solid CuAl from the Materials Project. That heat depends on how stable solid Cr₄AlB₄ really is, for which only a predicted structure was used. The higher the heat at saturation, the less dissolves.", "With the Cu on Cr, relaxing moves the nearest atoms: 6 B by 0.03 Å outwards on average. The Cu ends 0.11 Å off the site, and as nearest neighbours has 6 B at 2.22 to 2.28 Å and 4 Al at 2.61 Å. By the cell's stress and the host's bulk modulus, each atom of Cu would swell the crystal by 1.5 Å³, or 16% of a mean atom's volume. The solute is set against the supercell relaxed without it, which lies 0.38 eV under the undistorted crystal. The Cu itself has next to no moment. The cell has a net moment of 10.07 μB.", "With the Cu on B, a check fails. The crystal itself has a lower form, into which the defect lets it relax. With the atom put back, the supercell of 90 atoms relaxes to 6 meV per atom under the crystal, or 0.51 eV in all. There Al has moved furthest, by 0.04 Å, and to within 0.1 Å the space group is Cmmm. In a metal, so small a gain may come from the sampling of k-points. It seems to shift the Fermi level of so small a supercell, which can make its energy far too high. It changes the moments of atoms over 5.1 Å away by up to 0.9 μB, so the supercell has left the crystal's magnetic state. That bears only on a much dearer site's figure.", "No site between the atoms was calculated. Each cell was relaxed again after the Cu had been pushed 0.3 Å off its place, so that no symmetry could hold it. That gained no more than 0.02 eV. A lower form may still have been missed. Zero-point motion and the entropy of vibrations are left out."]}, "run_times": {"this_property": ["Choice of a supercell: 2 s on 16 vCPUs (AMD EPYC).", "r²SCAN single point, 15 runs (spin-polarised): from 61 s (10 atoms, 1,620 k-points) to 18 min (90 atoms, 180 k-points) on 16 vCPUs (AMD EPYC), summing to 2.0 h.", "r²SCAN relaxation in a fixed cell, 9 runs (90 atoms, 3×3×3 k-mesh, spin-polarised): from 4.8 min (5 steps) to 16 min (14 steps) on 16 vCPUs (AMD EPYC), summing to 67 min.", "Together these used 49 vCPU-hours.", "Its runs, timed or not, include those on the perfect crystal, but not any shared ones behind its elements' energies and its competing phases."]}}